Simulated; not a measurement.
{"material": "amorphous Si₄₀La₃₇Al₂₃ oxynitride with 20% N", "family": "silicate, aluminate and oxynitride glasses", "design": {"Al": 23, "Mg": 0, "Sr": 0, "La": 37, "Y": 0, "Sc": 0, "Ta": 0, "Ti": 0, "nitrogen": 20}, "nominal_atomic_percent": {"Si": 15.71, "La": 14.54, "Al": 9.04, "O": 48.57, "N": 12.14}, "method": "A learned potential (a NEP fitted to r²SCAN) cooled 16 melts of about 401 atoms from 3660 K at 7 K/ps in LAMMPS. Anions were kept from pairing in the melts, and any percentage of N in the name is of the anions. The densities and neighbours are the potential's, at 300 K, over the 16 that stayed amorphous. The mean coordination counts the anions around a cation, which lie within 2.4 Å of Al, 3.2 Å of La and 2.1 Å of Si, or 0.1 Å more for nitrogen. The neighbours are counted in the same way. The rest are means over small cells, which the potential quenched faster. r²SCAN in the DFT code relaxed the atoms without spin, in a cell whose volume the potential had set, and HSE06 was run on the result. A gap lies between a cell's highest filled and lowest empty levels at Γ, so tail and defect states count. The formation energy is from the elements' crystals and O₂ and N₂ molecules, with no correction. The quench is many orders of magnitude faster than any real melt's, and the glass has no hydrogen or pores, so a deposited film may be denser or lighter. This composition may crystallise, unmix or lose nitrogen when it is really melted.", "check_against_measurements": {"summary": "This method's density was compared with 56 measurements on bulk silicate, aluminate and oxynitride glasses, of which 23 were new after the potential's last refit. It was 4% low on average and 11% low at worst, in the only glass with Ta, and a change between two glasses was off by 3.7% (root mean square). Only one glass had Ti, and every one with nitrogen also had Mg, Sr, Sc, Y or La. The number density is the same quantity over the known mean mass, so it has the same errors. No deposited film was compared, and nor was any gap, formation energy or coordination number.", "properties": {"density": {"bar": "met", "least_change_taken_as_resolved": "8%"}, "number density": {"bar": "met", "least_change_taken_as_resolved": "8%"}}}, "density_g_per_cm3": {"mean": 4.312, "standard_error": 0.004}, "atoms_per_nm3": {"mean": 71.111, "standard_error": 0.072}, "mean_coordination": {"mean": 5.209, "standard_error": 0.011}, "formation_energy_ev_per_atom": {"mean": -2.891, "standard_error": 0.018}, "r2scan_gap_ev": {"mean": 3.33, "standard_error": 0.098}, "hse06_gap_ev": {"mean": 4.33, "standard_error": 0.109}, "each_glass_density_g_per_cm3": [4.31, 4.309, 4.314, 4.335, 4.279, 4.304, 4.322, 4.302, 4.3, 4.314, 4.303, 4.293, 4.322, 4.335, 4.338, 4.315], "neighbours": {"Al": {"O": {"number": 3.272, "distance_angstrom": 1.793}, "N": {"number": 0.848, "distance_angstrom": 1.87}}, "La": {"O": {"number": 6.042, "distance_angstrom": 2.58}, "N": {"number": 1.149, "distance_angstrom": 2.707}}, "Si": {"O": {"number": 2.638, "distance_angstrom": 1.65}, "N": {"number": 1.362, "distance_angstrom": 1.717}}}, "small_cells": {"asked": 6, "relaxed": 6, "with_hse06": 6, "whose_relaxation_ended_early": 0, "with_crystalline_order": 0}, "run_times": ["a learned potential's quench at 7 K/ps in LAMMPS, 4 melts to a run, 4 runs (400 to 402 atoms): 2,925 to 2,996 s each on 4 vCPUs (Intel Xeon).", "a learned potential's quench of 6 small cells in LAMMPS (79 atoms): 263 s on 4 vCPUs (AMD EPYC).", "r²SCAN relaxation, 6 runs (79 to 81 atoms): 41 to 109 s each on 16 vCPUs (Intel Xeon).", "r²SCAN single point, 6 runs (79 to 81 atoms): 5 to 13 s each on 16 vCPUs (Intel Xeon).", "HSE06 single point, 6 runs (79 to 81 atoms): 21 to 38 s each on 16 vCPUs (Intel Xeon)."]}